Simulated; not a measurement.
{"formula": "La8Nb7O22", "space_group": "Ccc2", "property": "surface energy and work function", "of": {"face": "(0 1 0)", "termination": "NbO2, with La2O2 at 0.55 Å beneath it as cut"}, "method": {"name": "r²SCAN on a slab", "program": "dft", "known_error": "In our r²SCAN tests, work functions were 0.2 eV too low on average and up to 0.7 (37 faces of 16 crystals), and five elements' mean surface energies within 21% of measurement; compounds' are untested."}, "notes": ["The surface stress is rough: in our test on one face of a metal, it went from 0.8 to 1.9 N/m with the mesh and the thickness.", "The slab is bare and stoichiometric. A learned potential (PET-OMat) chose its cut and starting positions, from which r²SCAN relaxed it. A reconstruction may have been missed, and no other thickness was tried."], "structure": {"cell": {"a": 19.369, "b": 20.21, "c": 5.052}, "sites": [["La", "8d", 0.0761, 0.1874, 0], ["La", "8d", 0.0761, 0.4375, 0.0065], ["La", "8d", 0.0765, 0.0622, 0.5155], ["La", "8d", 0.0769, 0.3127, 0.5213], ["Nb", "4c", 0.25, 0.25, 0.4211], ["Nb", "8d", 0.2486, 0.0361, 0.9208], ["Nb", "8d", 0.2483, 0.3212, 0.9207], ["Nb", "8d", 0.2493, 0.3931, 0.421], ["O", "8d", 0.047, 0.0627, 0.0092], ["O", "8d", 0.0468, 0.3125, 0.0088], ["O", "8d", 0.0474, 0.1873, 0.51], ["O", "8d", 0.0472, 0.4378, 0.5097], ["O", "8d", 0.1812, 0.2493, 0.7543], ["O", "8d", 0.1812, 0.3923, 0.7552], ["O", "8d", 0.1819, 0.0348, 0.2556], ["O", "8d", 0.1821, 0.1089, 0.7526], ["O", "8d", 0.1826, 0.3218, 0.2559], ["O", "8d", 0.1836, 0.4661, 0.2506], ["O", "8d", 0.1846, 0.1779, 0.2494]], "relaxed_in": "r²SCAN", "starting_structure": "a guess, made by putting other elements into another crystal's structure, and relaxing or resizing it with learned potentials", "slab": {"atoms": 148, "thickness_A": 20.2, "surface_cell": {"a": 5.05, "b": 19.37, "gamma": 90.0}}}, "values": {"surface_energy_J_per_m2": 1.56, "work_function_eV": 2.15, "tensile_surface_stress_averaged_over_directions_N_per_m": 0.0, "outer_atoms_move_out_from_slab_middle_A": {"Nb": -0.02, "O": 0.1}}, "ground_state": {"method": "r²SCAN", "program": "dft", "energy_above_hull_meV_per_atom": 1, "magnetic_order": "none"}, "notes_on_the_results": {"notes": ["The cut breaks 16.4 La–O (2.58 to 3.13 Å), 8.2 Nb–Nb (2.89 to 2.92 Å) and 8.2 Nb–O (2.10 to 2.11 Å) bonds per nm², for the two new faces together.", "Another cut of this face gives 1.62 J/m²."]}, "run_times": {"this_property": ["The learned potential PET-OMat, first guess at the structure, which DFT may not use (74 atoms): 16 s on 4 vCPUs (AMD EPYC).", "The learned potential PET-OMat, screening and relaxations of candidate slabs, 5 runs: from 8 s (at most 112 atoms) to 6.3 min (at most 200 atoms, 4 faces) on 16 vCPUs, summing to 13 min.", "r²SCAN relaxation in a fixed cell, 5 runs (cell with vacuum): from 3.0 min (74 atoms, 24 k-points, 8 steps) to 8.8 min (148 atoms, 16 k-points, 8 steps) on 16 vCPUs, summing to 28 min.", "r²SCAN single point, 8 runs: from 2.5 min (74 atoms, 44 k-points, cell with vacuum) to 11 min (148 atoms, 33 k-points, cell with vacuum) on 16 vCPUs, summing to 39 min.", "Together these used 21 vCPU-hours.", "These runs were for 5 cuts of its faces together."]}}